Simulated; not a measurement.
{"formula": "SrAg2ZnF6", "space_group": "P2_1/c", "property": "orbital make-up of the electronic states", "method": {"name": "r²SCAN, with Löwdin's projections of the states", "program": "our DFT code", "known_error": "In our tests on 61 crystals, our DFT code and VASP agreed within 0.05 eV on a centre and 1 point on a share nine times in ten, but another choice of orbitals often changes a share by 10 to 60% of itself, and typically moves a centre by 0.1 eV, or by 0.3 for an early metal's d and 0.7 for a metal's p."}, "notes": ["Our DFT code projects the states on free atoms' orbitals, made orthogonal by Löwdin's method, and our own script averages over energy, so counts and shares are approximate.", "A shell's centre is the mean energy of the middle 80% of its filled states, over all its element's atoms, and its marks are the means around their 10% and 90% points. Its count includes its share of the bonds, so a formally empty shell has one too.", "What a shell has below the lowest energy that is counted, as in the 2s bands of N, O and F, is left out, so its count can be short.", "In our tests against measurement (in arXiv:1505.05245 and arXiv:2007.11150), r²SCAN put the d states of Zn and Cd 1.6 to 3.2 eV too high.", "Energies are from the valence-band top, and states are counted down to −12 eV, or −17 for Zn 3d. A shell may have gaps between its marks, so its centre is a mean and needn't be a level. Weight in a distant band can pull a mark far out, and the centre too.", "The shares of the highest filled and the lowest empty state are means over any states that are degenerate with them. Those within 0.3 eV can differ, since a flatter band nearby can outweigh that state.", "The empty d shell of Sr is projected on for the shares, and not for the counts.", "The d shell of Sr is wide enough to take in part of the neighbours' states, so its weight in the filled states can be too high.", "The remaining notes are on the crystal's structure and ground state.", "r²SCAN puts Cu's and Ag's filled d levels too high, so such a compound's gap is typically 1 to 2 eV too narrow, and can close."], "caution": "Some of these results are doubtful; see the notes after them.", "structure": {"cell": {"a": 5.796, "b": 6.01, "c": 10.056, "beta": 123.74}, "sites": [["Ag", "4e", 0.2734, 0.0598, 0.752], ["Sr", "2a", 0, 0, 0], ["Zn", "2d", 0.5, 0, 0.5], ["F", "4e", 0.1498, 0.0592, 0.2751], ["F", "4e", 0.2831, 0.6784, 0.0631], ["F", "4e", 0.4032, 0.2196, 0.0731]], "relaxed_in": "r²SCAN", "starting_structure": "a calculated one from the Alexandria database"}, "values": {"filled_shells": {"Ag 4d": {"electrons_per_atom": 10.0, "centre_eV": -0.78, "lower_mark_eV": -2.6, "upper_mark_eV": -0.2}, "Zn 3d": {"electrons_per_atom": 10.0, "centre_eV": -3.74, "lower_mark_eV": -5.2, "upper_mark_eV": -1.7}, "F 2p": {"electrons_per_atom": 5.8, "centre_eV": -3.49, "lower_mark_eV": -5.0, "upper_mark_eV": -1.6}}, "shares_within_0.3_eV_of_the_valence_band_top_percent": {"Ag 4d": 77, "F 2p": 21, "Zn 3d": 1, "the rest": 1}, "shares_within_0.3_eV_of_the_conduction_band_bottom_percent": {"F 2p": 4, "Ag 4d": 1, "the rest": 96}, "shares_of_the_highest_filled_state_percent": {"Ag 4d": 73, "F 2p": 26, "Zn 3d": 1, "the rest": 1}, "shares_of_the_lowest_empty_state_percent": {"F 2p": 2, "Ag 4d": 1, "the rest": 98}}, "ground_state": {"method": "r²SCAN", "program": "our DFT code", "energy_above_hull_meV_per_atom": 60, "magnetic_order": "none"}, "notes_on_the_results": {"notes": ["The rest of the states lies in shells that aren't named, such as most elements' outer s, or in no orbital, as between the atoms. At the conduction-band bottom it is so large that the named shells are a poor description. Most metals' empty p shells aren't projected on, so their neighbours' counts and shares take in part of that weight."]}, "run_times": {"this_property": ["Our DFT code, r²SCAN single point with density of states, 2 runs (20 atoms, 60 k-points, 630-point k-mesh for the density of states): 32 to 37 s each on 16 vCPUs (AMD EPYC).", "Of these, the runs added for the analysis of the shells (methods run: r²SCAN) used 9.9 vCPU-minutes.", "Of these, the runs added for the analysis of the band edges (methods run: r²SCAN) used 8.5 vCPU-minutes.", "A calculation may also rest on runs that weren't added for it."]}}